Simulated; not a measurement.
{"formula": "MgMo2Ir3", "space_group": "P4/mmm", "property": "orbital make-up of the electronic states", "method": {"name": "r²SCAN, with Löwdin's projections of the states", "program": "our DFT code", "known_error": "In our tests on 61 crystals, our DFT code and VASP agreed within 0.05 eV on a centre and 1 point on a share nine times in ten, but another choice of orbitals often changes a share by 10 to 60% of itself, and typically moves a centre by 0.1 eV, or by 0.3 for an early metal's d and 0.7 for a metal's p."}, "notes": ["Our DFT code projects the states on free atoms' orbitals, made orthogonal by Löwdin's method, and our own script averages over energy, so counts and shares are approximate.", "A shell's centre is the mean energy of the middle 80% of its filled states, over all its element's atoms, and its marks are the means around their 10% and 90% points. Its count includes its share of the bonds, so a formally empty shell has one too.", "Energies are from the Fermi level, and states are counted down to −12 eV, or −17 for Mo 4d. A shell may have gaps between its marks, so its centre is a mean and needn't be a level. Weight in a distant band can pull a mark far out, and the centre too.", "Densities of states are of both spins, and are converged to about 5%, except beside narrow peaks and in dips. Those at the Fermi level are averaged over about 0.1 eV, so beside a steep edge they take in its tail.", "The rest of the states lies in shells that aren't named, such as most elements' outer s, or in no orbital, as between the atoms. Most metals' empty p shells aren't projected on, so their neighbours' counts and shares take in part of that weight.", "These states are calculated without spin–orbit coupling, which would split Ir 5d."], "structure": {"cell": {"a": 2.815, "c": 11.238}, "sites": [["Mg", "1a", 0, 0, 0], ["Mo", "2g", 0, 0, 0.3285], ["Ir", "1d", 0.5, 0.5, 0.5], ["Ir", "2h", 0.5, 0.5, 0.1699]], "relaxed_in": "r²SCAN", "starting_structure": "a calculated one from the Alexandria database"}, "values": {"filled_shells": {"Mo 4d": {"electrons_per_atom": 5.2, "centre_eV": -3.03, "lower_mark_eV": -5.7, "upper_mark_eV": -0.6}, "Ir 5d": {"electrons_per_atom": 8.0, "centre_eV": -3.17, "lower_mark_eV": -5.4, "upper_mark_eV": -1.0}}, "states_at_the_fermi_level_per_eV_per_atom": 0.59, "mean_states_per_eV_per_atom_in_ranges_from_the_fermi_level": {"−1.5 to 0 eV": 0.91, "−0.3 to 0 eV": 0.7, "0 to 0.3 eV": 0.47, "0 to 1.5 eV": 0.56}, "shares_at_the_fermi_level_percent": {"Ir 5d": 43, "Mo 4d": 43, "the rest": 14}, "states_at_the_fermi_level_per_eV_per_atom_of_its_element": {"Mo 4d": 0.75, "Ir 5d": 0.51}}, "ground_state": {"method": "r²SCAN", "program": "our DFT code", "energy_above_hull_meV_per_atom": 19, "magnetic_order": "none"}, "notes_on_the_results": {"notes": ["Within 1.5 eV of the Fermi level the density of states, per eV and atom and averaged over about 0.1 eV, is highest (1.10) at −1.35 eV. Within 1.5 eV of the Fermi level it is lowest (0.38) at +0.35 eV."]}, "run_times": {"this_property": ["Our DFT code, r²SCAN single point with density of states (6 atoms, 676 k-points, 3,174-point k-mesh for the density of states): 34 s on 4 vCPUs (AMD EPYC)."]}}